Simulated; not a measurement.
{"material": "amorphous SiO₂/largely crystalline HfO₂ with an oxide layer of 50% Ga and 50% Nb", "family": "dipole layers between amorphous silica and largely crystalline hafnia", "design": {"dopant": "Ga", "codopant": "Nb", "share": 50}, "added_cations_1e14_per_cm2": {"Ga": 3.63, "Nb": 3.63}, "method": "Learned potentials made this structure. NEP89 quenched the two films, and PET-MAD relaxed them, and then, with every mass set to 25 u, melted the middle of the stack at 5000 K, held it at 3200 K for 4.5 ps, cooled it to 1400 K in 9 ps and then to 100 K, and relaxed it. r²SCAN at 500 eV (PAW, Γ point, dipole correction) then relaxed it for up to 12 steps, towards 0.12 eV/Å. Atoms tagged 0 stayed where the potentials put them, and those tagged 2 moved as one body. The undoped stacks' and crystalline oxides' values were calculated beforehand in the DFT code, with the same PAW files. A threshold shift is the vacuum step of a blank, which is the same stack with a layer of HfO₂, less this stack's.", "check_against_measurements": "This method missed its check: for six elements, differences between mean shifts were 0.32 V off, where 0.25 was allowed and predicting no change gives 0.44. That supports a large change's direction, and not its size. The other quantities are unchecked. No measured shift was compared for Ga. No measured shift was compared for Nb.", "limits": "There is no silicon channel, gate metal or fixed charge, and the layer was put at the interface by hand. The potentials have no explicit long-range electrostatics. PET-MAD's energies favour large dipoles more than r²SCAN's do, so it probably exaggerates differences between layers. The slab's free faces can set its gap. The melt's height is fixed by an assumed volume for each oxide, which the added thickness mostly repeats.", "note": "This is one small glass. Its step scatters from glass to glass by 0.6 to 1.2 V, depending on the layer, so only the mean of many is a prediction. A state's shares are as the DFT code divides it among the atoms, and another division would give other shares.", "zero_of_the_shifts": "The blank only adds HfO₂ to HfO₂, which should shift nothing, yet its vacuum step lies 0.26 ± 0.05 V from that of the stack with no layer, for an unknown cause. So the zero of these shifts is unsure by about that much, and those from the blank were mostly more negative than the measured ones. This layer's mean shift is negative from the blank and positive from the stack with no layer, so the calculation doesn't show which way it moves a threshold.", "threshold_shift_of_all_cells_V": {"mean": -0.053, "standard_error": 0.07, "cells": 127, "mean_from_the_stack_with_no_layer": 0.209}, "r2SCAN": {"vacuum_step_hafnia_less_silica_eV": -0.984, "slab_gap_eV": 3.32, "highest_filled_state_shares": {"Si": 0.0, "O": 0.95, "Hf": 0.04, "Nb": 0.0, "Ga": 0.01}, "lowest_empty_state_shares": {"Si": 0.0, "O": 0.33, "Hf": 0.09, "Nb": 0.57, "Ga": 0.01}, "threshold_shift_V": -0.412, "largest_force_left_eV_per_angstrom": 0.065, "dopants": {"Ga": {"effective_coordination_number": 4.02, "oxygen_bond_angstrom": 1.863, "share_of_its_oxygens_on_Si": 0.08, "share_of_its_oxygens_on_Hf": 0.85}, "Nb": {"effective_coordination_number": 4.46, "oxygen_bond_angstrom": 1.91, "share_of_its_oxygens_on_Si": 0.0, "share_of_its_oxygens_on_Hf": 0.81}}, "Si_O_Si_bridges": 46, "oxygens_on_one_Si": 4, "O_O_bonds": 0}, "structure_from_the_learned_potentials": {"cell_angstrom": [10.5, 10.5, 29.0], "elements": "Si O O Si O O O O O O O O O O Si O O O O Si O Si O Si O O O Si O O Si O Si Si O O O O O Si O O Si Si Si Si Si O O O O O O Si Si O O O Si Si Si Si O O O O O O Si Si O O O O Hf O O Hf Hf O O Hf O O O O O Hf Hf O O Hf Hf O O Hf O O O O O Hf O O O Hf Hf Hf O O Hf O O O Hf O O O O O O O O Hf O Hf Hf Hf Hf O O O O O O O O Hf Hf Hf Hf O O O O O Nb O O Ga O Nb O O O Ga O Ga O Nb Nb O Ga O O O O O", "tags": "100111110011010010000000101011011001100100010100000110010011110011111001221221222221111112221121211121212221121212221122112211212111221212221111111111111111111111111111", "positions_angstrom": [[5.504, 5.219, 9.842], [6.033, 1.217, 6.222], [3.886, 8.082, 8.538], [3.109, 4.222, 11.645], [1.124, 1.184, 11.905], [2.592, 7.602, 12.412], [10.196, 0.35, 9.817], [6.757, 4.228, 10.174], [4.447, 2.524, 7.949], [1.002, 2.716, 5.186], [3.33, 2.734, 12.246], [7.961, 2.179, 11.258], [8.086, 0.843, 7.908], [1.679, 7.796, 9.796], [3.244, 1.565, 8.479], [6.092, 9.52, 7.754], [1.515, 4.298, 11.335], [9.304, 9.105, 7.957], [6.905, 5.936, 5.951], [1.547, 9.244, 5.789], [5.449, 5.414, 8.201], [9.769, 4.477, 8.418], [0.288, 3.91, 7.318], [2.596, 6.413, 5.912], [6.267, 0.491, 12.095], [10.462, 9.365, 5.51], [7.825, 10.146, 10.146], [6.982, 0.121, 6.925], [3.429, 5.198, 12.875], [4.081, 4.565, 10.38], [2.14, 1.703, 5.8], [9.247, 4.442, 11.479], [3.084, 6.59, 13.606], [4.805, 9.402, 8.726], [7.857, 9.764, 5.856], [8.976, 3.304, 9.169], [0.299, 6.585, 11.748], [8.753, 5.523, 7.728], [1.642, 5.239, 5.314], [2.691, 1.438, 11.542], [5.622, 3.816, 6.05], [9.032, 7.354, 5.893], [8.516, 5.862, 6.164], [7.723, 0.614, 11.454], [4.952, 2.414, 6.398], [0.024, 0.11, 11.415], [9.152, 8.893, 6.322], [4.192, 6.049, 5.893], [2.104, 0.169, 5.248], [2.278, 7.878, 5.207], [9.487, 4.816, 5.303], [2.745, 1.804, 9.966], [0.602, 9.158, 11.691], [5.515, 5.344, 6.565], [2.284, 7.912, 8.29], [5.218, 9.54, 10.24], [2.138, 6.531, 7.467], [2.01, 1.713, 7.436], [8.902, 10.358, 8.933], [1.339, 7.778, 11.384], [0.163, 5.136, 11.054], [8.176, 3.59, 10.555], [3.814, 0.082, 8.316], [1.738, 9.137, 7.393], [0.113, 5.353, 9.466], [9.1, 0.16, 12.307], [5.779, 6.52, 10.79], [3.585, 0.166, 11.949], [5.039, 9.969, 11.771], [0.465, 4.179, 5.728], [3.65, 2.209, 5.451], [5.22, 8.697, 12.668], [7.288, 10.075, 23.748], [2.04, 3.064, 23.765], [5.985, 8.417, 19.139], [2.04, 10.069, 23.753], [4.483, 6.561, 23.814], [1.013, 8.058, 16.002], [5.912, 3.064, 22.274], [9.727, 3.068, 23.811], [7.287, 3.072, 23.742], [0.667, 10.07, 22.282], [9.729, 6.571, 23.805], [7.37, 0.307, 14.576], [9.576, 0.486, 19.458], [3.975, 8.605, 18.684], [3.277, 0.703, 18.246], [3.226, 4.631, 19.966], [6.985, 4.888, 19.59], [2.04, 6.571, 23.764], [4.484, 3.059, 23.809], [0.669, 3.07, 22.29], [2.147, 7.938, 19.555], [5.823, 10.254, 20.04], [10.053, 4.819, 21.996], [6.851, 1.365, 16.25], [2.076, 8.317, 21.802], [0.507, 9.396, 17.372], [7.276, 1.312, 18.31], [3.256, 8.673, 15.947], [7.324, 8.318, 21.797], [10.393, 4.814, 19.374], [10.051, 8.32, 21.99], [1.872, 4.621, 18.518], [2.079, 4.822, 21.809], [8.582, 8.319, 23.379], [3.332, 1.312, 23.387], [5.082, 1.482, 18.957], [8.712, 3.649, 19.836], [7.326, 4.827, 21.793], [1.76, 1.339, 19.476], [4.483, 10.062, 23.812], [0.826, 1.767, 17.67], [9.729, 10.069, 23.805], [8.579, 1.319, 23.376], [7.323, 1.32, 21.79], [9.868, 6.914, 16.606], [0.65, 6.547, 20.153], [10.052, 1.322, 21.992], [4.796, 1.312, 21.99], [8.229, 8.818, 16.091], [6.257, 2.887, 20.151], [4.801, 4.815, 21.999], [3.332, 8.311, 23.387], [4.951, 4.714, 18.987], [6.174, 6.964, 12.689], [8.579, 4.819, 23.379], [9.241, 10.124, 17.731], [5.914, 10.065, 22.279], [0.748, 3.084, 20.214], [1.51, 3.861, 15.875], [1.478, 9.938, 20.06], [2.076, 1.324, 21.802], [4.8, 8.313, 21.996], [3.503, 2.529, 19.843], [7.289, 6.57, 23.758], [7.963, 8.586, 18.475], [0.67, 6.57, 22.287], [5.918, 6.565, 22.284], [3.335, 4.812, 23.392], [8.197, 1.772, 19.987], [8.673, 6.068, 18.932], [6.208, 6.697, 20.148], [8.988, 1.24, 16.446], [7.807, 8.023, 13.216], [5.997, 7.522, 17.19], [7.803, 4.468, 14.559], [5.254, 2.544, 17.216], [1.865, 7.025, 17.578], [5.323, 4.359, 17.184], [5.55, 10.489, 17.076], [8.532, 9.332, 14.343], [9.852, 4.139, 17.508], [4.053, 5.46, 16.437], [7.67, 6.117, 15.4], [4.544, 7.256, 16.084], [9.427, 3.568, 14.736], [3.845, 9.807, 17.24], [6.674, 3.191, 15.27], [0.008, 2.89, 16.41], [8.124, 6.878, 17.222], [7.032, 4.998, 17.527], [2.213, 5.318, 16.786], [7.0, 5.064, 12.995], [10.4, 9.084, 14.561], [3.361, 6.58, 20.212], [2.029, 6.567, 14.833], [4.623, 6.876, 14.214]]}, "structure_after_r2SCAN": {"cell_angstrom": [10.5, 10.5, 29.0], "elements": "Si O O Si O O O O O O O O O O Si O O O O Si O Si O Si O O O Si O O Si O Si Si O O O O O Si O O Si Si Si Si Si O O O O O O Si Si O O O Si Si Si Si O O O O O O Si Si O O O O Hf O O Hf Hf O O Hf O O O O O Hf Hf O O Hf Hf O O Hf O O O O O Hf O O O Hf Hf Hf O O Hf O O O Hf O O O O O O O O Hf O Hf Hf Hf Hf O O O O O O O O Hf Hf Hf Hf O O O O O Nb O O Ga O Nb O O O Ga O Ga O Nb Nb O Ga O O O O O", "tags": "100111110011010010000000101011011001100100010100000110010011110011111001221221222221111112221121211121212221121212221122112211212111221212221111111111111111111111111111", "positions_angstrom": [[5.507, 5.216, 9.839], [6.033, 1.217, 6.222], [3.886, 8.082, 8.538], [3.116, 4.22, 11.626], [1.118, 1.188, 11.91], [2.595, 7.602, 12.377], [10.191, 0.363, 9.813], [6.767, 4.23, 10.153], [4.447, 2.524, 7.949], [1.002, 2.716, 5.186], [3.315, 2.737, 12.249], [7.947, 2.178, 11.246], [8.086, 0.843, 7.908], [1.664, 7.794, 9.783], [3.244, 1.565, 8.479], [6.092, 9.52, 7.754], [1.525, 4.312, 11.316], [9.304, 9.105, 7.957], [6.905, 5.936, 5.951], [1.547, 9.244, 5.789], [5.449, 5.414, 8.201], [9.769, 4.477, 8.418], [0.288, 3.91, 7.318], [2.596, 6.413, 5.912], [6.261, 0.485, 12.074], [10.462, 9.365, 5.51], [7.826, 10.138, 10.14], [6.982, 0.121, 6.925], [3.459, 5.214, 12.834], [4.093, 4.535, 10.362], [2.14, 1.703, 5.8], [9.256, 4.428, 11.478], [3.078, 6.591, 13.577], [4.805, 9.402, 8.726], [7.857, 9.764, 5.856], [8.982, 3.3, 9.165], [0.286, 6.59, 11.74], [8.753, 5.523, 7.728], [1.642, 5.239, 5.314], [2.686, 1.439, 11.541], [5.622, 3.816, 6.05], [9.032, 7.354, 5.893], [8.516, 5.862, 6.164], [7.72, 0.612, 11.444], [4.952, 2.414, 6.398], [0.019, 0.115, 11.408], [9.152, 8.893, 6.322], [4.192, 6.049, 5.893], [2.104, 0.169, 5.248], [2.278, 7.878, 5.207], [9.487, 4.816, 5.303], [2.74, 1.803, 9.965], [0.6, 9.163, 11.67], [5.515, 5.344, 6.565], [2.284, 7.912, 8.29], [5.219, 9.534, 10.238], [2.138, 6.531, 7.467], [2.01, 1.713, 7.436], [8.901, 10.358, 8.931], [1.33, 7.779, 11.371], [0.164, 5.139, 11.05], [8.178, 3.59, 10.549], [3.814, 0.082, 8.316], [1.738, 9.137, 7.393], [0.105, 5.357, 9.464], [9.097, 0.162, 12.295], [5.769, 6.519, 10.78], [3.583, 0.168, 11.943], [5.033, 9.96, 11.767], [0.465, 4.179, 5.728], [3.65, 2.209, 5.451], [5.21, 8.689, 12.666], [7.282, 9.991, 23.685], [2.034, 2.98, 23.703], [5.966, 8.337, 19.105], [2.034, 9.985, 23.691], [4.477, 6.477, 23.752], [0.976, 8.027, 15.952], [5.906, 2.98, 22.211], [9.721, 2.984, 23.749], [7.281, 2.988, 23.679], [0.661, 9.986, 22.219], [9.723, 6.487, 23.743], [7.334, 0.263, 14.522], [9.65, 0.495, 19.357], [3.958, 8.543, 18.621], [3.254, 0.639, 18.199], [3.225, 4.559, 19.91], [6.983, 4.815, 19.53], [2.034, 6.487, 23.701], [4.477, 2.975, 23.747], [0.663, 2.987, 22.228], [2.138, 7.867, 19.505], [5.81, 10.177, 19.986], [10.046, 4.735, 21.933], [6.834, 1.317, 16.202], [2.07, 8.233, 21.739], [0.461, 9.36, 17.311], [7.314, 1.168, 18.254], [3.224, 8.629, 15.906], [7.318, 8.235, 21.734], [10.38, 4.742, 19.304], [10.044, 8.236, 21.927], [1.872, 4.559, 18.454], [2.073, 4.738, 21.746], [8.576, 8.236, 23.316], [3.326, 1.228, 23.324], [5.061, 1.412, 18.919], [8.703, 3.567, 19.771], [7.32, 4.743, 21.73], [1.719, 1.264, 19.402], [4.477, 9.978, 23.749], [0.858, 1.754, 17.562], [9.723, 9.986, 23.742], [8.573, 1.235, 23.313], [7.317, 1.236, 21.727], [9.838, 6.852, 16.533], [0.647, 6.469, 20.092], [10.045, 1.238, 21.929], [4.79, 1.228, 21.928], [8.18, 8.752, 16.042], [6.257, 2.791, 20.081], [4.795, 4.732, 21.936], [3.326, 8.227, 23.325], [4.952, 4.633, 18.93], [6.158, 6.948, 12.688], [8.573, 4.735, 23.316], [9.192, 10.075, 17.685], [5.907, 9.981, 22.217], [0.737, 3.012, 20.149], [1.474, 3.86, 15.775], [1.452, 9.853, 19.997], [2.07, 1.24, 21.739], [4.793, 8.229, 21.934], [3.478, 2.457, 19.788], [7.283, 6.486, 23.695], [7.945, 8.505, 18.442], [0.664, 6.486, 22.224], [5.912, 6.482, 22.222], [3.329, 4.728, 23.329], [8.205, 1.696, 19.93], [8.661, 5.986, 18.889], [6.201, 6.61, 20.087], [8.99, 1.169, 16.368], [7.809, 7.995, 13.164], [5.974, 7.468, 17.162], [7.758, 4.429, 14.501], [5.284, 2.495, 17.205], [1.826, 6.973, 17.516], [5.309, 4.311, 17.12], [5.526, 10.446, 17.008], [8.507, 9.301, 14.31], [9.841, 4.064, 17.442], [4.029, 5.414, 16.393], [7.62, 6.089, 15.336], [4.507, 7.217, 16.075], [9.377, 3.539, 14.67], [3.831, 9.76, 17.187], [6.64, 3.147, 15.22], [0.008, 2.84, 16.312], [8.102, 6.815, 17.165], [7.023, 4.955, 17.46], [2.186, 5.27, 16.733], [6.946, 5.029, 12.944], [10.374, 9.075, 14.516], [3.356, 6.507, 20.148], [1.993, 6.545, 14.77], [4.606, 6.868, 14.204]]}, "run_times": ["melt and quench of 2 cells with the learned potential PET-MAD, 64 runs (168 atoms): 3,096 to 5,842 s each on 4 vCPUs (AMD EPYC, Intel Xeon).", "r²SCAN relaxation, 127 runs (168 atoms): 116 to 860 s each on 16 vCPUs (AMD EPYC, Intel Xeon).", "HSE06 single point, 4 runs (168 atoms): 423 to 811 s each on 16 vCPUs (AMD EPYC, Intel Xeon)."]}